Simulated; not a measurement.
{"formula": "Pb2ZrTiO6", "space_group": "Cm", "property": "orbital make-up of the electronic states", "method": {"name": "r²SCAN, with Löwdin's projections of the states", "program": "our DFT code", "known_error": "In our tests on 61 crystals, our DFT code and VASP agreed within 0.05 eV on a centre and 1 point on a share nine times in ten, but another choice of orbitals often changes a share by 10 to 60% of itself, and typically moves a centre by 0.1 eV, or by 0.3 for an early metal's d and 0.7 for a metal's p."}, "notes": ["Our DFT code projects the states on free atoms' orbitals, made orthogonal by Löwdin's method, and our own script averages over energy, so counts and shares are approximate.", "A shell's centre is the mean energy of the middle 80% of its filled states, over all its element's atoms, and its marks are the means around their 10% and 90% points. Its count includes its share of the bonds, so a formally empty shell has one too.", "What a shell has below the lowest energy that is counted, as in the 2s bands of N, O and F, is left out, so its count can be short.", "Energies are from the valence-band top, and states are counted down to −12 eV, or −17 for Pb 6s. A shell may have gaps between its marks, so its centre is a mean and needn't be a level. Weight in a distant band can pull a mark far out, and the centre too.", "The shares of the highest filled and the lowest empty state are means over any states that are degenerate with them. Those within 0.3 eV can differ, since a flatter band nearby can outweigh that state.", "The rest of the states lies in shells that aren't named, such as most elements' outer s, or in no orbital, as between the atoms. Most metals' empty p shells aren't projected on, so their neighbours' counts and shares take in part of that weight.", "These states are calculated without spin–orbit coupling, which would split Pb 6p.", "The remaining notes are on the crystal's structure and ground state.", "In a wide-gap oxide of Ti, V, Nb, Ta, Mo or W, the gap in r²SCAN is typically 0 to 15% below the measured edge of absorption, by our tests.", "With spin–orbit coupling a gap in r²SCAN is usually too narrow, so it needn't be nearer the real one than the gap without."], "caution": "The crystal's structure or ground state is in some doubt; see the notes after the results.", "values": {"filled_shells": {"Pb 6s": {"electrons_per_atom": 1.8, "centre_eV": -5.56, "lower_mark_eV": -7.3, "upper_mark_eV": -0.8}, "Pb 6p": {"electrons_per_atom": 0.9, "centre_eV": -3.12, "lower_mark_eV": -4.5, "upper_mark_eV": -1.1}, "Zr 4d": {"electrons_per_atom": 1.8, "centre_eV": -3.41, "lower_mark_eV": -5.5, "upper_mark_eV": -1.6}, "Ti 3d": {"electrons_per_atom": 2.0, "centre_eV": -3.24, "lower_mark_eV": -4.9, "upper_mark_eV": -1.6}, "O 2p": {"electrons_per_atom": 4.9, "centre_eV": -2.4, "lower_mark_eV": -4.4, "upper_mark_eV": -0.9}}, "shares_within_0.3_eV_of_the_valence_band_top_percent": {"O 2p": 69, "Pb 6s": 23, "Pb 6p": 5, "Ti 3d": 1, "the rest": 2}, "shares_within_0.3_eV_of_the_conduction_band_bottom_percent": {"Ti 3d": 71, "O 2p": 10, "Pb 6p": 8, "Zr 4d": 7, "the rest": 4}, "shares_of_the_highest_filled_state_percent": {"O 2p": 69, "Pb 6s": 24, "Pb 6p": 5, "Ti 3d": 1, "the rest": 1}, "shares_of_the_lowest_empty_state_percent": {"Ti 3d": 64, "Zr 4d": 26, "O 2p": 7, "Pb 6p": 2, "the rest": 1}}, "structure": {"cell": {"a": 5.962, "b": 5.804, "c": 7.983, "beta": 90.44}, "sites": [["Pb", "2a", 0, 0, 0], ["Pb", "2a", 0.001, 0, 0.5207], ["Zr", "2a", 0.4454, 0, 0.2727], ["Ti", "2a", 0.4693, 0, 0.7731], ["O", "2a", 0.3984, 0, 0.0136], ["O", "2a", 0.4001, 0, 0.5399], ["O", "4b", 0.1559, 0.2506, 0.7797], ["O", "4b", 0.1641, 0.2363, 0.2844]], "relaxed_in": "r²SCAN", "starting_structure": "a calculated one from the Alexandria database"}, "ground_state": {"method": "r²SCAN", "program": "our DFT code", "energy_above_hull_meV_per_atom": 29, "magnetic_order": "none"}, "notes_on_the_results": {"notes": ["The remaining notes are on the crystal's structure and ground state.", "Another structure of this formula, one from the Materials Project in space group P4mm, lies 8 meV per atom below the crystal."]}, "run_times": {"this_property": ["Our DFT code, r²SCAN single point with density of states (10 atoms, 144 k-points, 1,183-point k-mesh for the density of states): 25 s on 16 vCPUs (AMD EPYC)."]}}